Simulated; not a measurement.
{"formula": "SbI3", "space_group": "R-3", "property": "an insulator's gap by self-consistent GW, with excitons in the screening", "method": {"name": "QSGW with the vertex, starting from the crystal as relaxed in r²SCAN+rVV10", "program": "VASP 6.6.1; our DFT code", "as_run": ["QSGW with the vertex, by VASP on top of our DFT code's G₀W₀, on the structure that r²SCAN+rVV10 relaxed in our DFT code, without spin–orbit coupling or phonons. Starting from HSE06, the levels and orbitals are iterated in both G and the screening, first plainly and then with the attraction between electrons and holes in the screening."], "by_quantity": ["band gap, least direct gap: QSGW with the vertex"], "in_general": "Quasiparticle self-consistent GW, with a vertex that adds the attraction between electrons and holes to its screening, and so removes most of plain QSGW's excess. A like method missed measured gaps by 0.3 eV on average over 101 crystals (Großmann and colleagues, 2025). Spin–orbit coupling and phonons, which both narrow gaps, are left out. Our DFT code calculates the first step and VASP the further cycles. Our own scripts extrapolate the first step in plane waves and k-points, add the cycles' change, corrected for their coarse mesh, and interpolate onto denser bands."}, "notes": ["QSGW with the vertex, by VASP on top of our DFT code's G₀W₀, on the structure that r²SCAN+rVV10 relaxed in our DFT code, without spin–orbit coupling or phonons. Starting from HSE06, the levels and orbitals are iterated in both G and the screening, first plainly and then with the attraction between electrons and holes in the screening.", "The attraction between electrons and holes makes the electrons screen more strongly, and that is what narrows the gap.", "Spin–orbit coupling on I and Sb can narrow the gap by tenths of an eV or more where their p or d states form a band edge, above all a degenerate one."], "caution": "Some of these results are doubtful; see the notes after them.", "structure": {"cell": {"a": 7.423, "c": 20.701}, "sites": [["Sb", "6c", 0, 0, 0.1683], ["I", "18f", 0.0057, 0.3366, 0.919]], "relaxed_in": "r²SCAN+rVV10", "starting_structure": "a measured one from the Crystallography Open Database"}, "values": {"band_gap_by_QSGW_with_the_vertex_in_eV": 3.07, "least_direct_gap_by_QSGW_with_the_vertex_in_eV": 3.07}, "notes_on_the_results": {"notes": ["Band gap by QSGW with the vertex: 3.07 eV, direct, at the zone-boundary point k = (0, 0, 1.5). Other k-points, in another valley or along a flat band, lie so near an edge in energy that whether the gap is direct is too close to tell. Here k is in the reciprocal axes of the conventional cell.", "Between the two edge states HSE06 gives a gap of 2.63 eV, one step of GW from it gives 3.11, QSGW gives 3.29 and QSGW with the vertex gives 3.07."], "on_the_method": {"caveats": ["The vertex's step is from 4 k-points, with 26 filled bands and 96 empty ones. The numerical error is about ±0.23 eV, its largest part from interpolating between the mesh's k-points."], "uncertainty_of_the_calculation": {"band gap": "0.23 eV"}}}, "run_times": {"this_calculation": ["Our DFT code, G₀W₀@HSE06 quasiparticle energies with their ground state (8 atoms, 2×2×2 k-mesh, 814 bands, 100 eV screening cutoff): 27 min on 4 vCPUs (AMD EPYC).", "Our DFT code, G₀W₀@HSE06 quasiparticle energies with their ground state (8 atoms, 16 k-points, 814 bands, 100 eV screening cutoff): 5.3 min on 16 vCPUs (Intel Xeon).", "Our DFT code, G₀W₀@r²SCAN quasiparticle energies with their ground state, 2 runs (8 atoms, 4 k-points): 48 s (814 bands, 100 eV screening cutoff) and 2.0 min (876 bands, 105 eV screening cutoff) on 4 vCPUs (AMD EPYC).", "Our DFT code, G₀W₀@r²SCAN quasiparticle energies with their ground state (8 atoms, 4 k-points, 1,657 bands, 165 eV screening cutoff): 2.5 min on 16 vCPUs (Intel Xeon).", "Our DFT code, G₀W₀@r²SCAN quasiparticle energies with their ground state (8 atoms, 4 k-points, 3,206 bands, 260 eV screening cutoff): 4.9 min on 60 vCPUs (AMD EPYC).", "Our DFT code, r²SCAN+rVV10 single point with band energies (8 atoms, 3×3×3 k-mesh, bands at 2 k-points): 12 s on 4 vCPUs (AMD EPYC)."]}}